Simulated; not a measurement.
{"formula": "AgHgRhCl6", "space_group": "P-31c", "property": "Bader charges", "method": {"name": "r²SCAN, with Bader's analysis of the density", "program": "our DFT code", "known_error": "In our tests on over 100 crystals, our DFT code's and VASP's mean charges of an element differed by 0.01 e in the median, and by about 0.3 e at most, in perchlorates, where our DFT code's match a calculation with all the electrons."}, "notes": ["A Bader charge is not an oxidation state: in a salt it's usually smaller, and in an alloy it also counts how the atoms share the space.", "Our own script averages the atoms' charges, and gives any maximum of the density on a bond between two like atoms of a non-metal or metalloid to those atoms.", "The values leave out spin–orbit coupling.", "The remaining notes are on the crystal's structure and ground state.", "r²SCAN puts Cu's and Ag's filled d levels too high, so such a compound's gap is typically 1 to 2 eV too narrow, and can close."], "structure": {"cell": {"a": 6.521, "c": 11.444}, "sites": [["Ag", "2b", 0, 0, 0], ["Hg", "2c", "1/3", "2/3", 0.25], ["Rh", "2d", "2/3", "1/3", 0.25], ["Cl", "12i", 0.0392, 0.3728, 0.6309]], "relaxed_in": "r²SCAN", "starting_structure": "a calculated one from the Alexandria database"}, "values": {"mean_charges_e": {"Ag": 0.69, "Hg": 0.94, "Rh": 1.03, "Cl": -0.44}, "mean_basin_volumes_Å3": {"Ag": 20.0, "Hg": 20.4, "Rh": 13.2, "Cl": 26.2}}, "ground_state": {"method": "r²SCAN", "program": "our DFT code", "energy_above_hull_meV_per_atom": 21, "magnetic_order": "none"}, "run_times": {"this_property": ["Our DFT code, r²SCAN single point with Bader charges (18 atoms, 144 k-points): 40 s on 4 vCPUs (Intel Xeon)."]}}